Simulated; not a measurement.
{"formula": "Cd3P2", "space_group": "P4_2/nmc", "property": "the gap in a hybrid made for molecules, with unscreened exchange at long range", "method": {"name": "a long-range corrected hybrid, starting from the crystal as relaxed in r²SCAN", "program": "dft", "settings": {"hybrid": "LC-wPBE"}, "run_in": "LC-ωPBE", "as_run": ["The DFT code calculated the crystal as relaxed in r²SCAN, with no atom moved, in LC-ωPBE, which has no exact exchange at short range and 100% at long range, on PBE."], "in_general": "CAM-B3LYP (Yanai et al., 2004) and LC-ωPBE (Vydrov and Scuseria, 2006) lack a crystal's screening. Spin–orbit coupling and zero-point motion are left out. Allowing for those, in our tests CAM-B3LYP's gaps were 1 to 3 eV too wide in semiconductors and main-group oxides, and LC-ωPBE's 4 to 5, reaching 5 and 7 with partly filled d shells. CAM-B3LYP was within about 1 eV in alkali halides and alkaline-earth fluorides. The DFT code gives the levels and the moments. Our own scripts find the band edges, taking levels between the k-mesh's points from a like hybrid of shorter range.", "caveats": ["This is the tetragonal Cd₃P₂, of the Zn₃P₂ type. It has also been described as cubic."]}, "notes": ["The DFT code calculated the crystal as relaxed in r²SCAN, with no atom moved, in LC-ωPBE, which has no exact exchange at short range and 100% at long range, on PBE."], "structure": {"origin_choice": 2, "cell": {"a": 8.788, "c": 12.341}, "sites": [["Cd", "8g", 0.25, 0.0398, 0.1325], ["Cd", "8g", 0.25, 0.5068, 0.3998], ["Cd", "8g", 0.25, 0.5355, 0.8511], ["P", "4c", 0.75, 0.25, 0.0073], ["P", "4d", 0.25, 0.25, 0.4906], ["P", "8f", 0.0075, 0.9925, 0.25]], "relaxed_in": "r²SCAN", "starting_structure": "a calculated one from the Materials Project"}, "values": {"band_gap_by_LC-ωPBE_in_eV": 5.01}, "notes_on_the_results": {"notes": ["Band gap (LC-ωPBE): 5.01 eV, direct, at Γ. r²SCAN's own gap is 0.38 eV, and direct."]}, "run_times": {"this_calculation": ["LC-ωPBE single point (40 atoms, 8 k-points): 2.6 min on 32 vCPUs (AMD EPYC).", "The DFT code, double-range-separated hybrid single point with band energies (40 atoms, 8 k-points, bands at 2 k-points): 4.8 min on 32 vCPUs (Intel Xeon).", "Together these used 3.9 vCPU-hours."]}}